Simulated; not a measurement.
{"formula": "PdIn2", "space_group": "Fm-3m", "property": "relaxed structure and formation energy", "method": {"name": "r²SCAN", "program": "dft", "known_error": "On alloys and other crystals with few anions or none in our tests, it missed measured formation enthalpies by 0.05 eV per atom and volumes by 1.5% on average. Its competing phases and elements may have used one too. Put on one zero, their energies agreed within 0.13 meV per atom in nine of ten, but about one magnetic run in fifty ended in another state."}, "notes": ["A learned potential took the relaxation's first steps, and DFT finished it. No distortion of lower symmetry was looked for, except any that an order of spins or orbitals brings, so the crystal may be unstable against one.", "The hull is built from a list of measured and predicted phases of these elements, in the same method. Most of those were relaxed by a learned potential and then loosely by DFT, which in a few left the potential's cell as it was.", "In our tests the cohesive energies of 22 transition metals missed by 0.4 eV per atom on average, and a compound carries its elements' errors in proportion.", "The states at the Fermi level are averaged over about 0.1 eV.", "The formation energy is relative to fcc Pd (ferromagnetic in r²SCAN, unlike the real metal; the moments lower it by about 10 meV per atom) and tetragonal In."], "caution": "Some of these results are doubtful; see the notes after them.", "values": {"formation_energy_eV_per_atom": -0.481, "energy_above_hull_meV_per_atom": 9, "cohesive_energy_eV_per_atom": 3.45, "band_gap_eV": 0.0, "states_at_fermi_level_per_eV_per_atom": 0.37, "unenhanced_sommerfeld_coefficient_mJ_per_K2_per_mol_of_atoms": 0.86, "density_g_per_cm3": 8.54, "volume_Å3_per_atom": 21.78, "magnetic_order": "none", "dimensions_of_bonding": 3, "is_polar": false, "nearest_neighbours_Å": {"Pd–In": 2.77}, "neighbours": {"Pd": "8 In at 2.77 Å [cube]", "In": "4 Pd at 2.77 Å and 6 In at 3.20 Å"}, "lowest_mixture_of_other_formulas": [{"formula": "Pd3In7", "space_group": "Im-3m", "share_of_atoms": 0.667, "formation_energy_eV_per_atom": -0.458, "structure_is_from": "the Materials Project"}, {"formula": "Pd2In3", "space_group": "P-3m1", "share_of_atoms": 0.333, "formation_energy_eV_per_atom": -0.556, "structure_is_from": "the Materials Project"}], "energy_above_that_mixture_meV_per_atom": 9}, "structure": {"cell": {"a": 6.394}, "sites": [["Pd", "4a", 0, 0, 0], ["In", "8c", 0.25, 0.25, 0.25]], "relaxed_in": "r²SCAN", "before_relaxation": {"source": "a calculated one, made by putting other elements into a structure from the Materials Project or the Crystallography Open Database and relaxing it with the learned potential PET-OMat", "space_group": "Fm-3m", "cell": {"a": 6.471}, "sites": [["Pd", "4a", 0, 0, 0], ["In", "8c", 0.25, 0.25, 0.25]]}}, "notes_on_the_results": {"notes": ["Learned potentials relaxed some other structures of this formula and put them higher, and DFT didn't calculate them, so one may still be lower. The nearest is in space group I4/mcm, and is estimated to lie about 55 meV per atom higher.", "The relaxed crystal is itself among the listed phases, one built by analogy with a form of PtIn₂.", "No lower state came from starting with parallel spins."]}, "run_times": {"relaxation_and_ground_state": ["The learned potential PET-MAD, first guess at the structure, which DFT may not use (3 atoms): 13 s on 4 vCPUs (AMD EPYC).", "r²SCAN single point, 4 runs (3 atoms): from 4 s (5×5×5 k-mesh, spin-polarised) to 7 s (8×8×8 k-mesh, light settings) on 4 vCPUs, summing to 20 s.", "r²SCAN relaxation, 2 runs (3 atoms, 4 steps): 6 s (8×8×8 k-mesh) and 18 s (15×15×15 k-mesh) on 4 vCPUs.", "r²SCAN single point with band energies (3 atoms, 9×9×9 k-mesh, bands at 132 k-points): 6 s on 4 vCPUs (AMD EPYC).", "Together these used 4.2 vCPU-minutes."]}}